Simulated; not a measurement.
{"formula": "La", "space_group": "P6_3/mmc", "property": "the elastic constants, and the bulk, shear and Young's moduli", "method": {"name": "small strains, starting from the crystal as relaxed in revPBE+D3", "program": "our DFT code", "run_in": "revPBE+D3", "as_run": ["Our DFT code strained the relaxed crystal, in revPBE+D3."], "in_general": "The cell is strained slightly along each independent direction, its atoms are relaxed, and the elastic constants are read from the stresses, in the ground state's own method and magnetic order. The moduli are Hill's means for a dense polycrystal at 0 K. They say how a perfect crystal gives at first, and nothing of when it yields or breaks. Our DFT code, VASP or ABINIT gives the forces and stresses, and our own scripts fit the constants to them. Outside our DFT code they also relax the atoms, and they correct VASP's stress for its cutoff."}, "notes": ["Our DFT code strained the relaxed crystal, in revPBE+D3."], "values": {"bulk_modulus_in_GPa": 26, "shear_modulus_in_GPa": 19, "Young's_modulus_in_GPa": 46}, "structure": {"cell": {"a": 3.645, "c": 11.681}, "sites": [["La", "2a", 0, 0, 0], ["La", "2c", "1/3", "2/3", 0.25]], "relaxed_in": "revPBE+D3", "starting_structure": "a measured one from the Crystallography Open Database"}, "notes_on_the_results": {"notes": ["Elastic constants in GPa (atoms relaxed under strains of about 2%, x along a and y in the plane of a and b): C₁₁ = 54.3, C₁₂ = 17.4, C₁₃ = 6.8, C₃₃ = 61.7, C₄₄ = 16.6.", "A polycrystal, by Hill's mean: bulk modulus 25.8 GPa, shear modulus 19.2 GPa, Young's modulus 46.2 GPa, Poisson's ratio 0.20."]}, "run_times": {"this_calculation": ["Our DFT code, revPBE+D3 relaxation in a fixed cell for the elastic constants, 4 runs (4 atoms, 2,800 k-points): from 5 s (1 step) to 73 s (4 steps) on 16 vCPUs, summing to 2.5 min."]}}